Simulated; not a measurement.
{"formula": "Cu3PS4", "space_group": "Pmn2_1", "property": "relaxed structure and ground state", "method": {"name": "rVV10", "program": "VASP 6.6.1", "in_general": "The crystal is relaxed with density functional theory in VASP, a plane-wave PAW code, using rVV10, a nonlocal van der Waals functional, with spin. DFT starts from a learned potential's guess (PET-MAD or PET-OMat) where that lies near the starting structure, and from the starting structure too where the guess goes far. A few collinear magnetic orders are tried wherever a moment survives, and the relaxation keeps the starting symmetry unless such an order lowers it. All this is at 0 K, for perfectly ordered crystals, without zero-point energy, spin–orbit coupling or a Hubbard U. VASP gives the energies, forces and stresses, and our own optimiser moves the atoms and the cell, with the stress corrected for the finite cutoff."}, "structure": {"cell": {"a": 7.327, "b": 6.386, "c": 6.129}, "sites": [["Cu", "2a", 0, 0.1527, 0], ["Cu", "4b", 0.2472, 0.3251, 0.4917], ["P", "2a", 0, 0.8261, 0.5024], ["S", "2a", 0, 0.1364, 0.6231], ["S", "2a", 0, 0.8218, 0.1571], ["S", "4b", 0.2377, 0.6676, 0.6183]], "relaxed_in": "rVV10", "starting_structure": "a measured one from the Crystallography Open Database", "before_relaxation": {"space_group": "Pmn2_1", "cell": {"a": 7.282, "b": 6.339, "c": 6.075}, "sites": [["Cu", "2a", 0, 0.1475, 0], ["Cu", "4b", 0.2456, 0.3216, 0.489], ["P", "2a", 0, 0.8234, 0.5016], ["S", "2a", 0, 0.1281, 0.6193], ["S", "2a", 0, 0.8175, 0.1601], ["S", "4b", 0.233, 0.668, 0.6119]]}}, "values": {"volume_Å3_per_atom": 17.92, "density_g_per_cm3": 4.05, "formation_energy_eV_per_atom": -0.303, "band_gap_eV": 0.75, "least_direct_gap_eV": 0.77, "magnetic_order": "none"}, "measured": ["Measured at an unlisted temperature: a = 7.282 Å, b = 6.339 Å and c = 6.075 Å (Zeitschrift für Kristallographie 217, 51, 2002; COD 8104123). The relaxed volume is 2.3% larger. In the measured cell, the relaxed fractional coordinates put every atom within 0.06 Å of its measured place."], "notes_on_the_results": {"notes": ["Relaxed Cu₃PS₄: space group Pmn2_1, 16 atoms in the primitive cell, 17.92 Å³ per atom, 4.05 g/cm³", "Neighbours: Cu1 has 4 S (1 at 2.31, 1 at 2.32 and 2 at 2.35 Å) [CuS₄ tetrahedron]. Cu2 has 4 S (1 at 2.29, 1 at 2.31 and 2 at 2.32 Å) [CuS₄ tetrahedron, angles 105 to 114°]. P has 4 S (2 at 2.12 and 2 at 2.14 Å). S1 has 1 P at 2.12 Å and 3 Cu (1 at 2.31 and 2 at 2.32 Å). S2 has 1 P at 2.12 Å and 3 Cu (2 at 2.31 and 1 at 2.32 Å). S3 has 1 P at 2.14 Å and 3 Cu (1 at 2.29, 1 at 2.32 and 1 at 2.35 Å). The shortest Cu–Cu distance is 3.57 Å.", "Formation energy: −0.303 eV per atom, from fcc Cu (space group Fm-3m), black P (space group Cmce; measured enthalpies usually start from red P or else from white P, which lies higher) and orthorhombic S₈ (space group Fddd).", "Magnetism: no moments survive from a start with parallel spins.", "Band gap (rVV10): 0.75 eV, indirect, from the zone-boundary point k = (0, 0.5, 0) to Γ. The least direct gap is 0.77 eV, at Γ. Here k is in the reciprocal axes of the conventional cell."]}, "run_times": {"this_calculation": ["VASP, rVV10 single point, 3 runs (16 atoms): from 34 s (3×3×3 k-mesh, spin-polarised, light settings) to 71 s (96 k-points) on 32 vCPUs (Intel Xeon), summing to 2.6 min.", "The learned potential PET-OMat, finite-difference Hessian to precondition DFT's relaxation (16 atoms): 9 s on 4 vCPUs (AMD EPYC).", "VASP, rVV10 relaxation (16 atoms, 36 k-points, 3 steps): 1.7 min on 32 vCPUs (Intel Xeon).", "VASP, rVV10 single point with band energies (16 atoms, 72 k-points, bands at 122 k-points): 2.6 min on 32 vCPUs (Intel Xeon).", "Together these used 3.7 vCPU-hours."]}}